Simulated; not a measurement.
{"formula": "Sc3Pt4Ge4", "space_group": "Immm", "property": "electric field gradients and quadrupole couplings", "method": {"name": "r²SCAN", "program": "dft", "known_error": "These runs use's own PAW data, which differ from the ground state's."}, "notes": ["The gradients are for atoms at rest. Vzz is the tensor's principal value of largest size. A coupling is the size of eQVzz/h, for the isotope's tabulated quadrupole moment Q (Stone, IAEA, INDC(NDS)-0833, 2021). A site's number counts its element's sites in the structure's order.", "Spin–orbit coupling is left out, which can move the gradients at and beside Pt. In our tests it moved some heavy elements' by next to nothing, and Bi's in Bi₂Se₃ by over half.", "We haven't compared a gradient at Pt with measurement, so the known error doesn't cover it."], "caution": "Some of these results are doubtful; see the notes after them.", "structure": {"cell": {"a": 4.02, "b": 7.001, "c": 13.404}, "sites": [["Sc", "2a", 0, 0, 0], ["Sc", "4j", 0.5, 0, 0.3767], ["Pt", "8l", 0, 0.2963, 0.3278], ["Ge", "4h", 0, 0.1839, 0.5], ["Ge", "4i", 0, 0, 0.2206]], "relaxed_in": "r²SCAN", "starting_structure": "a calculated one from the Alexandria database"}, "values": {"sites": {"Sc1": {"Vzz_1e21_V_per_m2": -1.17, "asymmetry": 0.85, "isotope": "45Sc", "quadrupole_coupling_size_MHz": 6.23, "highest_NQR_line_MHz": 1.23}, "Sc2": {"Vzz_1e21_V_per_m2": -0.31, "asymmetry": 0.3, "isotope": "45Sc", "quadrupole_coupling_size_MHz": 1.66, "highest_NQR_line_MHz": 0.353}, "Pt": {"Vzz_1e21_V_per_m2": -12.4, "asymmetry": 0.03, "Vzz_axis": "at 29° to its shortest bond (to Ge)"}, "Ge1": {"Vzz_1e21_V_per_m2": 9.66, "asymmetry": 0.26, "isotope": "73Ge", "quadrupole_coupling_size_MHz": 45.8, "highest_NQR_line_MHz": 7.59}, "Ge2": {"Vzz_1e21_V_per_m2": 5.33, "asymmetry": 0.75, "isotope": "73Ge", "quadrupole_coupling_size_MHz": 25.3, "highest_NQR_line_MHz": 4.02}}}, "ground_state": {"method": "r²SCAN", "program": "dft", "energy_above_hull_meV_per_atom": 57, "magnetic_order": "none"}, "notes_on_the_results": {"notes": ["Among the atoms of Pt, Vzz lies along 2 different directions.", "By Löwdin's projections in the DFT code, Pt's d orbitals hold 9.00 electrons, and dxy + dx²−y² − (dxz + dyz)/2 − dz² is +0.01, with z along the axis of Vzz. These counts move charge from anions to cations, so they compare only between sites with like neighbours, and to about 0.03 electron. A positive imbalance makes Vzz more positive, but uneven p orbitals, which aren't counted, often outweigh it.", "The gradient at Pt is what is left of large parts that cancel.", "At Sc1, Sc2, Ge1 and Ge2, a coarser mesh of k-points may change the gradient by up to a quarter, or by 0.04 × 10²¹ V/m² where it is small.", "Where the asymmetry is near 1, Vzz's sign and axis say little."]}, "run_times": {"this_property": ["r²SCAN single point with electric field gradients (11 atoms, 1,024 k-points): 70 s on 4 vCPUs (Intel Xeon).", "r²SCAN single point with electric field gradients on a coarser k-mesh as a check (11 atoms, 480 k-points): 48 s on 4 vCPUs (Intel Xeon).", "r²SCAN single point (11 atoms, 480 k-points): 50 s on 4 vCPUs (AMD EPYC).", "Together these used 11 vCPU-minutes."]}}